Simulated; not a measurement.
{"formula": "BiMnO(PO4)", "space_group": "P2_1/c", "property": "lattice thermal conductivity", "of": {"temperature_K": 300}, "method": {"name": "the phonons' Boltzmann equation with three-phonon, four-phonon and isotope scattering but none by spins, and wave-like tunnelling between branches, on forces from r²SCAN+U", "program": "The DFT code, phono3py 4.13 and FourPhonon 1.3, with our own scripts for the force constants", "known_error": "In our test of r²SCAN near 300 K on 44 crystals that are bonded in three dimensions, it lay typically 13% above single crystals' measured values and 50% above polycrystals', and one in ten was off by a factor of 2. None of those was a metal or a magnet, or held hydrogen."}, "notes": ["The conductivity is a mean over directions, for the perfect lattice as it is at 0 K, whether or not that survives to this temperature.", "The force constants were fitted to the forces in 36 randomly displaced supercells, with Born charges found by perturbation theory with PBEsol+U, on the crystal as relaxed in that, with a U of 3.9 eV on Mn.", "The forces are those of the antiferromagnetic state that was calculated, at 0 K. Heat that the spins carry is left out, and so is their scattering of phonons. That scattering would lower the lattice's part, above all where the spins are disordered. In our test at 300 K, MnF₂, MnO and MnTe, and NiO and Fe₂O₃ with a U, came out at 0.7 to 1.4 times their measured conductivities, but Cr₂O₃ at 3.4 times.", "The strongest bonds set the cubic forces' share, which says little of a loosely held atom.", "The carriers' medians are weighted by the heat that each mode carries, and that of the free path needn't be the product of the other two. These medians follow whichever modes still carry the heat, so more scattering can raise them.", "Branches are counted from the lowest at each wavevector.", "The phonons' mesh has 135 wavevectors, and a listed mode's share of the heat is that of all its equivalent wavevectors together. The modes nearest Γ also stand for the longer waves that the mesh misses, so their shares, and those of the lowest frequencies, depend on the mesh.", "Tunnelling between branches is in the conductivity, and is left out of the shares of the heat and of the medians.", "The grains' walls are taken to scatter every phonon. The values by axis within one grain have the bulk crystal's tunnelling.", "The heat capacity and the diffusivity too are the vibrations' alone.", "Wavevectors q are in the reciprocal axes of the conventional cell.", "The vibrations are calculated without spin–orbit coupling, which can shift them with such heavy atoms.", "The remaining notes are on the crystal's structure and ground state.", "In our tests on oxides of divalent Mn or Ni, the gap in r²SCAN with a U was mostly too narrow, by up to 1.8 eV.", "With spin–orbit coupling a gap in r²SCAN+U is usually too narrow, so it needn't be nearer the real one than the gap without.", "r²SCAN+U can choose the wrong magnetic order, or give one to a crystal that really has none."], "caution": "The crystal's structure or ground state is in some doubt; see the notes after the results.", "structure": {"cell": {"a": 5.37, "b": 11.371, "c": 7.634, "beta": 112.29}, "sites": [["Bi", "4e", 0.0643, 0.0969, 0.1861], ["Mn", "4e", 0.4432, 0.0896, 0.8119], ["P", "4e", 0.1867, 0.6501, 0.9795], ["O", "4e", 0.1198, 0.172, 0.5991], ["O", "4e", 0.2347, 0.0232, 0.9852], ["O", "4e", 0.27, 0.5783, 0.838], ["O", "4e", 0.2709, 0.5823, 0.1677], ["O", "4e", 0.3179, 0.727, 0.5078]], "relaxed_in": "r²SCAN+U (U = 1.7 eV on Mn)", "starting_structure": "a measured one from the Crystallography Open Database"}, "values": {"conductivity_W_per_m_K": 1.7, "conductivity_by_axis_W_per_m_K": {"a": 1.7, "b": 1.5, "c": 1.9}, "isotopically_pure_conductivity_W_per_m_K": 1.7, "conductivity_in_100_nm_grains_W_per_m_K": 1.4, "conductivity_by_axis_within_one_100_nm_grain_W_per_m_K": {"a": 1.3, "b": 1.3, "c": 1.5}, "frequency_below_which_heat_is_carried_in_100_nm_grains_cm-1": {"50%": 45, "90%": 243}, "percent_of_heat_by_the_lowest_three_branches_in_100_nm_grains": 62, "lattice_thermal_diffusivity_mm2_per_s": 0.76, "isochoric_heat_capacity_MJ_per_m3_K": 2.23, "heat_carriers": {"median_free_path_nm": 23, "median_speed_km_per_s": 2.3, "median_lifetime_ps": 8.9, "percent_of_heat_capacity_that_carries_half_the_heat": 0.49}, "frequency_below_which_heat_is_carried_cm-1": {"50%": 41, "90%": 191}, "percent_of_heat_by_frequency_cm-1": {"0 to 50": 66, "50 to 100": 16, "100 to 150": 4, "150 to 200": 4, "200 to 250": 2, "250 to 300": 1, "300 to 350": 1, "350 to 400": 1, "400 to 450": 1, "over 450": 4}, "percent_of_heat_by_branch": {"1": 29, "2": 24, "3": 17, "4": 4, "5": 6, "6": 0, "7 to 96": 20}, "modes_that_carry_the_most_heat": [{"branch": 3, "at": "q = (1/9, 0, 0)", "equivalent_wavevectors": 2, "frequency_cm-1": 34, "speed_km_per_s": 4.3, "lifetime_ps": 27, "percent_of_heat": 7.8}, {"branch": 3, "at": "q = (0, 0, 1/5)", "equivalent_wavevectors": 2, "frequency_cm-1": 45, "speed_km_per_s": 4.3, "lifetime_ps": 12, "percent_of_heat": 4.2}, {"branch": 2, "at": "q = (1/9, 0, −1/5)", "equivalent_wavevectors": 2, "frequency_cm-1": 22, "speed_km_per_s": 2.2, "lifetime_ps": 40, "percent_of_heat": 4.0}, {"branch": 1, "at": "q = (1/9, 1/3, 0)", "equivalent_wavevectors": 4, "frequency_cm-1": 30, "speed_km_per_s": 2.4, "lifetime_ps": 17, "percent_of_heat": 3.7}, {"branch": 1, "at": "q = (1/9, 0, −1/5)", "equivalent_wavevectors": 2, "frequency_cm-1": 22, "speed_km_per_s": 2.5, "lifetime_ps": 28, "percent_of_heat": 3.3}, {"branch": 1, "at": "q = (0, 1/3, 0)", "equivalent_wavevectors": 2, "frequency_cm-1": 21, "speed_km_per_s": 2.0, "lifetime_ps": 31, "percent_of_heat": 3.1}, {"branch": 2, "at": "q = (1/9, 1/3, 0)", "equivalent_wavevectors": 4, "frequency_cm-1": 34, "speed_km_per_s": 2.5, "lifetime_ps": 12, "percent_of_heat": 2.8}, {"branch": 1, "at": "q = (0, 0, 1/5)", "equivalent_wavevectors": 2, "frequency_cm-1": 27, "speed_km_per_s": 2.8, "lifetime_ps": 15, "percent_of_heat": 2.4}], "heat_capacity_weighted_anharmonic_linewidth_percent_of_frequency": 3.8, "cubic_forces_at_classical_thermal_displacements_percent_of_harmonic": 13, "four_phonon_percent_of_heat_carrying_phonons_scattering": 13, "tunnelling_percent_of_conductivity": 23}, "ground_state": {"method": "r²SCAN+U", "program": "dft", "energy_above_hull_meV_per_atom": 0, "magnetic_order": "antiferromagnetic"}, "notes_on_the_results": {"notes": ["The conductivity would be 13% higher without four-phonon scattering, and unchanged in the relaxation-time approximation.", "Our own correction for the longest sound waves, which phono3py's mesh samples poorly, gives 16% of the conductivity.", "Tunnelling isn't calculated again for the mean values without four-phonon scattering, with one isotope of each element and in grains, but is held at 0.40 W/(m K).", "By the fitted force constants, the lowest optical mode at Γ is 44 cm⁻¹, with 65% of its kinetic energy on Bi, 16% on Mn and 14% on O; and the lowest mode of the waves that double the cell, at q = (0, 1/2, 0), is 30 cm⁻¹, with 59% of its kinetic energy on Bi, 19% on O and 15% on Mn. Under 40 cm⁻¹ the fit can be off by tens of cm⁻¹, and can hide a weak instability.", "A separate calculation of its harmonic spectrum, by frozen waves, found no imaginary mode at its own wavevectors.", "The remaining notes are on the crystal's structure and ground state.", "The ground state's band edges weren't searched for again with spin–orbit coupling, so its gap with that may be too wide."]}, "run_times": {"this_property": ["Drawing of randomly displaced supercells: 8 s on 4 vCPUs (Intel Xeon).", "r²SCAN+U single point, 40 runs (spin-polarised): from 36 s (192 atoms, 1 k-point) to 7.5 min (320 atoms, 4 k-points) on 16 vCPUs (AMD EPYC), summing to 90 min.", "PBEsol+U single point, 2 runs (64 atoms, spin-polarised): 18 s (12 k-points) and 35 s (48 k-points) on 16 vCPUs (AMD EPYC).", "PBEsol+U relaxation (64 atoms, 12 k-points, spin-polarised, 7 steps): 35 s on 16 vCPUs (AMD EPYC).", "PBEsol+U single point with band energies, 2 runs (64 atoms, 48 k-points, spin-polarised): 50 s (bands at 15 k-points) and 2.0 min (bands at 59 k-points) on 16 vCPUs (AMD EPYC).", "PBEsol+U DFPT permittivity and Born charges with their ground state (64 atoms, 12 k-points, 48-point k-mesh for the field's response in a reduced basis, spin-polarised): 21 min on 32 vCPUs (AMD EPYC).", "phono3py and FourPhonon, phonon Boltzmann transport with three-phonon scattering and randomly sampled four-phonon processes, after a fit of force constants to given forces (32 atoms, 135 three-phonon q-points): 11 min on 16 vCPUs (AMD EPYC).", "Together these used 40 vCPU-hours."]}}